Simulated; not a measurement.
{"subject": "Segregation of Ag to the coincidence interface of Ru(0001) with N-terminated WC-type TaN(0001)", "series": ["Guests at the coincidence interface of Ru(0001) with N-terminated WC-type TaN(0001), in which the guest changes", "Ag at the interfaces of Ru (hcp), in which the other material or the faces that meet changes"], "method": "Plane-wave PAW r²SCAN, at a cutoff of 510 eV, with no spin–orbit coupling, zero-point energy or entropy. The periodic cell has 187 sites and one guest for every 1.01 nm² of the interface, 10.8 Å from its images. Its size is fixed, and its second interface, whose atoms are held, is 12.3 Å away across the Ru. The learned potential PET-MAD proposed forms at the interface from 27 starts. r²SCAN relaxed 6 of those forms, mostly the likeliest to be lowest. The perfect crystal, in a cell of 96 sites, was searched likewise. The starts had the guest both on sites and in holes, and an atom that it replaces goes to the perfect crystal. A guest beside a vacancy wasn't tried, and a large one may lie lower there. Nor was it tried on the sites of the TaN or inside that, where it may lie lower. Relaxations ran to 0.015 eV/Å, looser than the program's default, on 4 k-points with a Gaussian smearing of 0.25 eV. Each energy is a single point on 25 k-points, at a smearing of 0.15 eV, with a search for lower electronic states, extrapolated to no smearing. In those the program solves a few k-points and interpolates to the rest, which isn't its default, and the search's trials take a coarser mesh. The other cells' meshes are about as dense. The other methods are such single points on r²SCAN's lowest structures, scaled to their own volume of Ru: PBEsol (480 eV, lengths × 0.9954) and RPBE (480 eV, lengths × 1.0116). Neighbours are an element's atoms up to 1.25 times as far as its nearest. A segregation energy is a form's energy less that of the guest's lowest form in the perfect crystal, so a negative one means that the interface binds it. Whether the guest would dissolve or precipitate isn't tested.", "known_errors": "In our tests on 6 cases at interfaces, twice the area moved the lowest segregation energy by 0.04 eV on average (8% of the mean size, and at most 0.11 eV), and the change in the work of separation by 0.07 eV on average (8% of the mean size, and at most 0.18 eV). Harder searches on other potentials found a form over 0.05 eV lower, in the bulk or at the interface, in none of 20 random cases, and on the faces in 4 of 20. None of those tests had a compound wire or SiO2. ", "lab_check": "Too few measurements could be compared to pass or fail our segregation energies at interfaces. Against the only one, a loosely measured enthalpy at Al's interface with Al₂O₃, r²SCAN bound the guest too weakly, by 57% of the measured size.", "clean_interface": {"method": "r²SCAN", "surface_cells_of_wire_and_partner": [16, 13], "angle_between_their_shortest_lattice_vectors_deg": 13.9, "wire_strain_percent": 0, "partner_principal_strains_percent": [2.2, 2.2], "wire_thickness_A": 12.3, "partner_thickness_A": 10.0, "wire_atoms_in_a_full_layer": 16, "wire_atoms_added_at_the_interface": 0, "wires_outer_layers": [{"atoms": 16, "spacing_from_the_partners_first_layer_A": 1.81}], "pairs_across_the_interface": {"Ru-N": {"shortest_A": 1.97, "within_2.6_A": {"pairs_per_nm2": 18.7, "mean_A": 2.11}}, "Ru-Ta": {"shortest_A": 2.98, "within_3.79_A": {"pairs_per_nm2": 35.5, "mean_A": 3.43}}}, "work_of_separation_J_m2": 3.05, "work_of_parting_one_layer_within_the_wire_J_m2": 5.81, "found_by": "learned potentials' searches over translations and the number of the wire's atoms, with the lowest forms relaxed in r²SCAN. The orientation and termination were chosen, and the interface was kept sharp."}, "in_the_perfect_crystal": [{"form": "in place of Ru", "r²SCAN": {"site_without_the_guest": {"neighbours": "12 Ru at a mean 2.67 Å", "Voronoi_volume_A3": 13.5}, "guest_to_neighbours_A": {"Ru": [2.69, 2.69, 2.69, 2.69, 2.7, 2.7, 2.74, 2.74, 2.74, 2.74, 2.74, 2.74]}, "guest_Voronoi_volume_A3": 14.2, "largest_move_of_the_host_A": 0.06, "guest_Bader_charge_e": -0.11}}], "at_the_interface": [{"form": "in place of Ru, 0.9 Å from the plane", "such_places_per_nm2": 2.96, "r²SCAN": {"site_without_the_guest": {"neighbours": "1 N at a mean 2.12 Å and 9 Ru at a mean 2.69 Å", "Voronoi_volume_A3": 12.8}, "guest_to_neighbours_A": {"N": [2.27, 2.58, 2.62], "Ru": [2.7, 2.7, 2.7, 2.71, 2.76, 2.77, 2.81, 2.84, 2.85], "Ta": [2.94]}, "guest_Voronoi_volume_A3": 13.6, "largest_move_of_the_host_A": 0.14, "guest_Bader_charge_e": 0.17}}, {"form": "in place of Ru, 0.9 Å from the plane", "such_places_per_nm2": 2.96, "r²SCAN": {"site_without_the_guest": {"neighbours": "1 N at a mean 2.17 Å and 9 Ru at a mean 2.65 Å", "Voronoi_volume_A3": 12.7}, "guest_to_neighbours_A": {"N": [2.28, 2.62, 2.63], "Ru": [2.68, 2.68, 2.7, 2.7, 2.73, 2.76, 2.79, 2.8, 2.8]}, "guest_Voronoi_volume_A3": 13.5, "largest_move_of_the_host_A": 0.19, "guest_Bader_charge_e": 0.2}}, {"form": "in place of Ru, 0.8 Å from the plane (the tightest site)", "such_places_per_nm2": 2.96, "r²SCAN": {"site_without_the_guest": {"neighbours": "2 N at a mean 2.23 Å, 9 Ru at a mean 2.69 Å and 3 Ta at a mean 3.49 Å", "Voronoi_volume_A3": 12.6}, "guest_to_neighbours_A": {"N": [2.32, 2.34], "Ru": [2.68, 2.69, 2.7, 2.71, 2.71, 2.75, 2.79, 2.82, 2.87], "Ta": [3.04, 3.73, 3.75]}, "guest_Voronoi_volume_A3": 13.6, "largest_move_of_the_host_A": 0.13, "guest_Bader_charge_e": 0.18}}, {"form": "in place of Ru, 0.9 Å from the plane", "such_places_per_nm2": 2.96, "r²SCAN": {"site_without_the_guest": {"neighbours": "1 N at a mean 1.99 Å and 9 Ru at a mean 2.66 Å", "Voronoi_volume_A3": 12.8}, "guest_to_neighbours_A": {"N": [2.08], "Ru": [2.67, 2.67, 2.68, 2.69, 2.72, 2.75, 2.81, 2.81, 2.84]}, "guest_Voronoi_volume_A3": 13.7, "largest_move_of_the_host_A": 0.15, "guest_Bader_charge_e": 0.15}}, {"form": "in place of Ru, 0.9 Å from the plane", "such_places_per_nm2": 2.96, "r²SCAN": {"site_without_the_guest": {"neighbours": "1 N at a mean 2.00 Å and 9 Ru at a mean 2.66 Å", "Voronoi_volume_A3": 12.8}, "guest_to_neighbours_A": {"N": [2.07], "Ru": [2.68, 2.68, 2.69, 2.73, 2.74, 2.77, 2.79, 2.8, 2.8]}, "guest_Voronoi_volume_A3": 13.7, "largest_move_of_the_host_A": 0.15, "guest_Bader_charge_e": 0.15}}, {"form": "in place of Ru, 3.0 Å from the plane (the roomiest site)", "such_places_per_nm2": 2.96, "r²SCAN": {"site_without_the_guest": {"neighbours": "12 Ru at a mean 2.67 Å", "Voronoi_volume_A3": 13.5}, "guest_to_neighbours_A": {"Ru": [2.72, 2.72, 2.72, 2.72, 2.72, 2.72, 2.73, 2.73, 2.74, 2.74, 2.75, 2.76]}, "guest_Voronoi_volume_A3": 14.4, "largest_move_of_the_host_A": 0.17, "guest_Bader_charge_e": -0.11}}], "cohesion": {"method": "The cell is parted between its two materials by 13 Å of vacuum, with a dipole correction, and relaxed. The change in the work of separation is the guest's energy on the faces less that in its lowest form at the interface (Rice and Wang's measure), so a positive one strengthens it and a negative one embrittles it. This is ideal brittle parting, with no plasticity, and it matters only as far as the guest gathers there. r²SCAN relaxed 6 forms on the faces, all but one from the potential. The two materials stay joined at the cell's second interface.", "lab_check": "This sort missed its lab check, of the sign of a guest's effect on adhesion. With the guest in the lowest form that counted on either face, r²SCAN (in some cases r²SCAN+rVV10) had the right sign in 12 of 13 cases where it lowers a measured adhesion, and in 6 of 11 where it raises one (3 of 11 before we found values on oxides' faces unsound, and stopped counting them). With the guest kept on the wire's face those were 9 of 13 and 9 of 11. Most of the measurements are loose, and a bare face can be far more reactive than a real one.", "doubts": ["Some of these results are doubtful; see the notes after them."], "with_the_guest_on_the_face_of_the_wire": {"form": "added, 2.2 Å beyond the outermost plane of the face of Ru", "r²SCAN": {"guest_to_neighbours_A": {"Ru": [2.74, 2.74, 2.74]}, "largest_move_of_the_host_A": 0.02, "guest_Bader_charge_e": 0.04, "change_in_work_function_eV": -0.48, "segregation_energy_eV": -1.92}, "change_in_work_of_separation_eV_per_guest": {"r²SCAN": -0.91, "PBEsol": -0.91, "RPBE": -1.18}, "at_this_coverage": {"r²SCAN": {"J_m2": -0.14, "percent_of_the_clean_work": -4.7}}, "agreement": "The methods agree on the sign. In r²SCAN, PBEsol and RPBE it lowers the work of separation of the interface. They span 0.27 eV, or 23% of the largest."}, "with_the_guest_on_the_face_of_the_other_material": {"form": "added, on an atom of Ta that has come out through the N layer of the face of TaN", "r²SCAN": {"guest_to_neighbours_A": {"Ta": [2.62]}, "largest_move_of_the_host_A": 0.04, "guest_Bader_charge_e": -0.26, "change_in_work_function_eV": 0.44, "segregation_energy_eV": -1.34}, "change_in_work_of_separation_eV_per_guest": {"r²SCAN": -0.33, "PBEsol": -0.2, "RPBE": -0.93}, "at_this_coverage": {"r²SCAN": {"J_m2": -0.05, "percent_of_the_clean_work": -1.7}}, "agreement": "The methods agree on the sign. In r²SCAN, PBEsol and RPBE it lowers the work of this parting, which isn't the easiest. They span 0.73 eV, or 78% of the largest."}, "notes_on_the_results": {"doubts": ["Relaxed again without the guest, the host of the form on the TaN ends in another form, 0.57 eV below the clean parted cell in r²SCAN. The guest's energies there count from that host. If it takes that form only once the guest has gone, they're too high by as much.", "So its faces are metastable, and the value of a guest that disturbs them is unsure by up to about 0.5 eV."]}}, "structure": {"about": "The lowest form at the interface, relaxed in r²SCAN, in Å, from the guest outwards. The interface is normal to z.", "cell": [[10.817, 0.0, 0.0], [-5.409, 9.368, 0.0], [-5.409, 3.123, 22.328]], "atoms": "Ag 0.00 0.00 0.00; N 1.42 -0.41 1.72; N -1.62 -1.12 1.66; N -0.77 1.78 1.77; Ru 1.37 -0.79 -2.18; Ru -1.36 -0.81 -2.19; Ru 0.00 1.57 -2.20; Ru -1.34 2.36 -0.05; Ru 2.76 0.04 0.03; Ru -1.43 -2.37 -0.01; Ru 1.39 -2.44 -0.02; Ru -2.84 -0.01 0.05; Ru 1.45 2.45 -0.07; Ta -0.33 0.08 2.93; N 0.50 -3.28 1.67; N 2.12 2.50 1.80; Ru -2.67 1.54 -2.12; Ru 0.00 -3.11 -2.11; Ru 2.69 1.54 -2.13; Ta 1.74 -2.07 2.93; Ta 2.58 0.80 2.94; N -3.64 1.04 1.70; Ta 0.47 2.96 2.93; Ta -1.17 -2.79 2.91; Ru 0.02 -0.01 -4.27; Ta -3.24 -0.62 2.94; Ta -2.44 2.26 2.93; N 4.25 0.30 1.71; N 1.32 -0.39 4.40; Ru -4.04 2.28 -0.12; Ru -4.04 -0.78 -2.15; Ru 4.05 -0.78 -2.14; N 3.46 -2.54 1.80; Ru 3.99 -2.39 -0.11; Ru -2.69 -3.12 -2.17; Ru 2.70 -3.13 -2.17; Ru -1.34 3.90 -2.19; Ru 1.36 3.90 -2.19; N -1.59 -1.10 4.39; N -0.77 1.77 4.41; N 0.07 4.66 1.83; N -2.44 -4.04 1.78; Ru -2.69 -0.01 -4.28; Ru -1.34 -2.35 -4.28; Ru -1.34 2.34 -4.29; Ru 2.72 -0.01 -4.27; Ru 1.37 2.34 -4.29; Ru 1.37 -2.36 -4.29; N -4.47 -1.88 1.81; N -2.82 4.00 1.79; Ru -2.68 4.59 -0.12; Ru 5.32 0.00 -0.10; Ru -2.70 -4.61 -0.13; N 0.47 -3.27 4.39; N 2.15 2.48 4.42; Ta 4.67 -1.33 2.94; Ta -0.36 0.09 5.81; N -3.68 1.07 4.40; Ru -5.41 1.55 -2.14; Ru -4.06 3.90 -2.14; N 4.24 0.34 4.41; N 3.39 -2.54 4.42; Ta -5.33 1.54 2.90; Ru -4.03 2.33 -4.26; Ru 0.01 -4.68 -4.26; Ru 4.06 2.34 -4.26; Ru 4.07 -2.36 -4.29; Ta 3.82 -4.22 2.95; Ta 1.72 -2.07 5.82; Ta 2.56 0.81 5.82; N -2.42 -3.99 4.42; N 0.06 4.66 4.43; Ta 0.48 2.97 5.81; Ta -1.19 -2.79 5.81; N -4.50 -1.82 4.43; N -2.86 3.94 4.42; Ru -1.32 -0.79 -6.42; Ru 1.38 -0.80 -6.42; Ru 0.04 1.55 -6.44; Ru 5.41 -3.13 -2.20; Ta -3.26 -0.62 5.82; Ta -2.44 2.26 5.82; N -5.78 3.24 1.69; Ru 5.42 -0.01 -4.27; Ru 2.72 -4.69 -4.29; Ta -4.52 4.41 2.92; Ru 6.68 -2.31 -0.12; Ru -5.37 4.65 0.00; Ru -2.68 1.55 -6.41; Ru -6.72 2.41 -0.10; Ru 0.02 -3.13 -6.41; Ru 2.74 1.55 -6.42; Ru 5.42 -4.68 -0.14; N 1.31 -0.39 7.23; N -0.78 1.77 7.21; N -1.60 -1.09 7.23; Ta 4.64 -1.34 5.82; Ru 4.08 -0.79 -6.43; Ru 2.72 -3.14 -6.45; N 2.14 2.48 7.21; Ta -1.61 5.14 5.82; Ta -4.10 -3.51 5.81; N -5.76 3.21 4.40; N 0.46 -3.26 7.23; Ta -5.35 1.54 5.82; Ru -6.75 3.91 -2.14; Ta 6.75 -3.52 2.94; N -3.69 1.07 7.23; Ru 6.77 -2.35 -4.30; N 3.38 -2.54 7.22; Ru 5.43 -4.69 -4.31; Ru 5.43 1.55 -6.40; Ru 1.37 -5.48 -6.42; Ru 0.05 -0.02 -8.56; N 0.06 4.66 7.20; Ta -4.52 4.42 5.81; N -4.51 -1.81 7.21; N -2.88 3.95 7.21; Ta -0.36 0.10 8.70; Ta -7.41 3.68 2.94; Ru -2.66 -0.02 -8.54; Ru 2.73 -0.02 -8.54; Ru -1.29 2.32 -8.57; Ru -1.32 -2.34 -8.58; Ru 1.39 2.33 -8.58; Ru 1.38 -2.37 -8.58; Ru 5.43 -3.13 -6.47; Ta 2.55 0.80 8.70; Ta 1.70 -2.06 8.70; Ta 0.45 2.97 8.68; Ta -1.20 -2.77 8.70; Ta -3.27 -0.60 8.70; Ta -2.47 2.28 8.71; Ru 6.79 -0.79 -6.43; Ru 4.08 -5.48 -6.46; Ru -4.02 2.32 -8.53; Ru 0.03 -4.69 -8.54; Ru 4.10 2.33 -8.52; Ru 4.07 -2.37 -8.57; N -6.59 0.34 7.24; N -5.78 3.21 7.23; Ta 4.65 -1.33 8.71; N -0.79 1.81 9.84; N 1.31 -0.39 9.94; Ru 5.44 -0.01 -8.53; N -1.62 -1.08 9.94; Ta -7.43 3.69 5.82; Ru 2.74 -4.70 -8.57; Ta -1.62 5.16 8.68; Ru 8.13 -4.68 -4.29; N 2.07 2.49 9.83; Ta -5.36 1.54 8.73; N 0.44 -3.27 9.94; N -3.64 1.06 9.95; N 3.39 -2.55 9.84; Ru -1.28 -0.70 -10.64; Ta -4.55 4.43 8.70; Ru 1.47 -0.87 -10.64; Ru 0.10 1.56 -10.71; N 0.04 4.67 9.78; Ru 8.14 -3.13 -6.44; Ru 6.79 -5.48 -6.46; N -4.49 -1.86 9.83; N -2.86 4.00 9.83; Ru -2.65 1.62 -10.60; Ru 2.77 1.47 -10.59; Ru -0.06 -3.17 -10.64; Ru 6.79 -2.36 -8.58; Ru 5.45 -4.70 -8.59; Ru 4.16 -0.85 -10.60; Ru 2.73 -3.20 -10.71; N -7.84 5.38 7.21; N -6.64 0.29 9.95; N -5.81 3.27 9.95; Ru 5.45 1.54 -10.56; Ru 1.32 -5.47 -10.59; Ta -7.45 3.68 8.71; Ru 5.48 -3.14 -10.65; Ru 6.86 -0.74 -10.59; Ru 4.09 -5.46 -10.65; Ru 9.49 -5.48 -6.42; Ru 8.15 -4.67 -8.57; N -7.88 5.37 9.84; Ru 6.79 -5.50 -10.65; Ru 8.11 -3.10 -10.71; Ta -9.51 5.86 8.68; Ru 9.44 -5.51 -10.60"}, "run_times": ["relaxations with the learned potential PET-MAD, which propose the guest's sites, 3 runs (96 to 187 atoms): 139 to 204 s each on 16 vCPUs (AMD EPYC, Intel Xeon).", "r²SCAN relaxation, 4 runs (96 to 97 atoms): 80 to 2,133 s each on 8 vCPUs (AMD EPYC, Intel Xeon).", "r²SCAN single point, with a search for lower electronic states, in the DFT code, 2 runs (96 atoms): 664 to 1,054 s each on 8 vCPUs (AMD EPYC).", "PBEsol stresses of the perfect crystal, for its lattice, in the DFT code (2 atoms): 13 s on 16 vCPUs (AMD EPYC).", "PBEsol single point, with a search for lower electronic states, in the DFT code, 2 runs (96 atoms): 578 to 582 s each on 8 vCPUs (AMD EPYC).", "RPBE stresses of the perfect crystal, for its lattice, in the DFT code (2 atoms): 13 s on 16 vCPUs (AMD EPYC).", "RPBE single point, with a search for lower electronic states, in the DFT code, 2 runs (96 atoms): 476 to 588 s each on 8 vCPUs (AMD EPYC).", "r²SCAN relaxation, 8 runs (187 atoms): 309 to 1,830 s each on 16 vCPUs (AMD EPYC, AMD EPYC 9755, Intel Xeon, Intel Xeon 6975P-C, Intel Xeon Platinum 8259CL).", "r²SCAN single point, with a search for lower electronic states, in the DFT code, in which at least one calculation stopped for want of memory (187 atoms): 2,341 s on 16 vCPUs (AMD EPYC).", "r²SCAN single point, with a search for lower electronic states, in the DFT code, 2 runs (187 atoms): 135 to 385 s each on one H200.", "r²SCAN single point, with a search for lower electronic states, in the DFT code, 6 runs (187 atoms): 2,018 to 4,921 s each on 16 vCPUs (AMD EPYC, AMD EPYC 9755, Intel Xeon, Intel Xeon 6975P-C, Intel Xeon Platinum 8488C).", "PBEsol single point, with a search for lower electronic states, in the DFT code, 5 runs (187 to 188 atoms): 42 to 111 s each on one H100.", "PBEsol single point, with a search for lower electronic states, in the DFT code, 2 runs (187 atoms): 44 to 80 s each on one H200.", "RPBE single point, with a search for lower electronic states, in the DFT code, 5 runs (187 to 188 atoms): 53 to 92 s each on one H100.", "RPBE single point, with a search for lower electronic states, in the DFT code, 2 runs (187 atoms): 51 to 85 s each on one H200.", "r²SCAN relaxation (187 atoms): 21 s on one H200.", "r²SCAN relaxation, 8 runs (187 to 188 atoms): 24 to 44 s each on one H100.", "r²SCAN single point, with a search for lower electronic states, in the DFT code, 5 runs (187 to 188 atoms): 175 to 380 s each on one H100."]}